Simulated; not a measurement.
{"formula": "V4CoAuC2", "space_group": "P-6m2", "property": "magnetocrystalline anisotropy and orbital moments", "method": {"name": "r²SCAN with spin–orbit coupling, in the projected form, by second variation, summed by tetrahedra", "program": "dft", "known_error": "On 20 ferromagnetic metals in our tests, given their measured structures and orders, it had the measured easy direction for 16 and the anisotropy constant within a factor of two for 10, but another order can reverse its sign. r²SCAN has no unique form for spins that can tilt. On 60 random magnets with small cells, in the DFT code but with smearing, older PAW data and coarser k-meshes, the spin–orbit part in its multicollinear form, which we trust less, differed from the projected form's by a median of 21%, and had the other sign for 6. In the projected form, second variation came within 10% of self-consistent runs for 56 of the 58 of those that had both."}, "notes": ["With so heavy an element, second variation can be a third off a self-consistent result.", "The anisotropy is for 0 K, and includes the dipolar energy. We haven't tested the orbital moments against measurements.", "An element's sites are numbered as they come in the structure.", "The remaining notes are on the crystal's structure and ground state.", "r²SCAN puts the magnetic metals Cr, Fe and Co too low in energy beside many of their compounds, so one that has been made can seem unstable, most of all where that element is among its competing phases.", "r²SCAN can give a metal moments that are too large, or that the real one lacks, and can choose the wrong order."], "structure": {"cell": {"a": 2.887, "c": 12.934}, "sites": [["V", "2g", 0, 0, 0.325], ["V", "2h", "1/3", "2/3", 0.1533], ["Co", "1a", 0, 0, 0], ["Au", "1d", "1/3", "2/3", 0.5], ["C", "2i", "2/3", "1/3", 0.2402]], "relaxed_in": "r²SCAN", "starting_structure": "a calculated one from the Open Quantum Materials Database"}, "values": {"anisotropy_constant_MJ_per_m3": 0.087, "anisotropy_energy_meV_per_magnetic_atom": 0.051, "easy_axis": "a", "hard_axis": "c", "direction_is_clear_of_the_k_point_error": true, "orbital_moments_μB": {"spins along a": {"V2": -0.001, "Co": 0.067}, "spins along [120]": {"V2": -0.007, "Co": 0.067}}}, "ground_state": {"method": "r²SCAN", "program": "dft", "energy_above_hull_meV_per_atom": 90, "magnetic_order": "antiferromagnetic"}, "notes_on_the_results": {"notes": ["In the calculated order, spins are opposed in 2/3 of the Co–Co pairs at 2.89 Å. The real crystal's pattern can be another.", "Spin–orbit coupling is added to the collinear state by second variation. In r²SCAN the spin moments within atomic spheres are V1 ±0.04, V2 ±0.10, Co ±1.75 μB.", "The easiest direction is a. Spins along [120] cost 0.051 meV per magnetic atom more, and along c, the hardest, 0.104. The barrier between the first two is K = 0.087 MJ/m³, to within about 0.011 from the k-points and how they are summed. The order has less symmetry than the crystal, and this is for the domain whose spins are reversed by the shortest step along [110] and kept by that along a.", "In meV per magnetic atom, the energy along [120] less that along a is made of +0.0218 from spin–orbit coupling in second variation with smearing, +0.0034 from removing the smearing and +0.0257 from the dipolar fields between the atoms (without a sample's shape). Half the change in each element's spin–orbit energy is V −0.0010, Co +0.0301, Au −0.0044, C +0.0001. That splits what two elements cause together equally between them, and would add up to the first part if second order were exact.", "Orbital moments are means over a site's atoms, projected on orthogonalised (Löwdin) atomic orbitals, in second variation, and positive where parallel to the atom's spin.", "The dipolar part is summed over the spin density of the run without spin–orbit coupling. It leaves out each atom's field on itself, taking an atom to be all the points that lie nearest to it. With touching spheres as the atoms, it would be +0.0239 meV per magnetic atom, in place of +0.0257.", "In its projected form, r²SCAN sees the spin density only along the direction that is being tested, so a tilt of the spins away from that direction has no exchange field.", "The finest k-mesh has 2,352 points. The directions' energies are summed on it by tetrahedra, which have no smearing but converge more slowly with the k-mesh. The density, the spin and orbital moments and the elements' shares have a Gaussian smearing of 0.1 eV. The PAW data and the cutoff, of 561 eV, are the defaults of the DFT code."]}, "run_times": {"this_property": ["r²SCAN single point (16 atoms, 294 k-points, spin-polarised): 38 s on 8 vCPUs (Intel Xeon).", "NumPy and SciPy, dipolar sum over the spin density: 3 s on 8 vCPUs (Intel Xeon).", "r²SCAN single point with force-theorem magnetic anisotropy, continued from the converged state (16 atoms, 294 k-points, 2,352-point k-mesh for the non-self-consistent bands, spin-polarised): 9.2 min on 8 vCPUs (Intel Xeon).", "Together these used 79 vCPU-minutes."]}}